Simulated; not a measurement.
{"formula": "LiPtBr4", "space_group": "P2_1/c", "property": "one free layer's structure and bands, and the energy to peel it off the crystal", "method": {"name": "r²SCAN+rVV10, with HSE06 for the gap that is marked so", "program": "dft", "known_error": "Layers with moments or a Hubbard U are all but untested against measurement, and in our tests of r²SCAN+rVV10 on others its exfoliation energies lay within the wide scatter of measurements for three crystals and 35% under the one measurement for a fourth, the gaps of 11 monolayers were on average a fifth narrower than tunnelling spectra give on a substrate (which itself narrows them), and the ionisation energies of three dichalcogenides were within 0.15 eV of the usual values on a substrate, so that with the narrow gaps their affinities came out 0.4 to 0.6 eV too large, while wide-gap BN's ionisation energy was 1.5 eV too small. Those tests were all without HSE06."}, "notes": ["The gap is called direct or indirect in the zone of the layer's magnetic cell.", "Here k is in the reciprocal vectors of the layer's cell.", "The layer's other figures leave out spin–orbit coupling.", "The free layer keeps the order of spins that it has within the crystal, and no other was tried.", "The shortest contact between the crystal's layers is Br–Br.", "The layer was relaxed with about 14 Å of vacuum between its images, keeping its symmetry, and wasn't tested for distortions or unstable vibrations. Its cell is converged to about 0.3% by its stress, with any steps made between relaxations in fixed cells.", "The space group and the ground state are the bulk crystal's, as are the sizes of the errors in the later notes, though their warnings about the method hold for the layer too.", "The remaining notes are on the crystal's structure and ground state.", "Without a U, the gap in r²SCAN+rVV10 of a compound with moments on an open d shell can be several times too narrow.", "The magnetic orders were compared without spin–orbit coupling, which is strong on Pt, and can change which is lowest.", "r²SCAN+rVV10 can choose the wrong magnetic order, or give one to a crystal that really has none."], "caution": "Some of these results are doubtful; see the notes after them.", "structure": {"free_layer": {"layer_group_in_its_standard_setting": "p-1", "cell": {"a": 9.963, "b": 10.144, "gamma": 99.67}, "columns": ["element", "x", "y", "height_Å", "moment_within_its_sphere_μB"], "atoms": [["Li", 0.0, 0.0, 0.0, 0.0], ["Li", 0.25, 0.75, 0.0, 0.0], ["Li", 0.5, 0.5, 0.0, 0.0], ["Li", 0.75, 0.25, 0.0, 0.0], ["Pt", 0.125, 0.375, 0.0, -0.49], ["Pt", 0.375, 0.125, 0.0, 0.49], ["Pt", 0.625, 0.875, 0.0, 0.49], ["Pt", 0.875, 0.625, 0.0, -0.49], ["Br", 0.0663, 0.5914, -1.478, -0.14], ["Br", 0.3163, 0.3414, -1.478, 0.12], ["Br", 0.5663, 0.0914, -1.478, 0.14], ["Br", 0.8163, 0.8414, -1.478, -0.12], ["Br", 0.2181, 0.9703, -1.433, 0.0], ["Br", 0.4681, 0.7203, -1.433, 0.0], ["Br", 0.7181, 0.4703, -1.433, 0.0], ["Br", 0.9681, 0.2203, -1.433, 0.0], ["Br", 0.0319, 0.7797, 1.433, 0.0], ["Br", 0.2819, 0.5297, 1.433, 0.0], ["Br", 0.5319, 0.2797, 1.433, 0.0], ["Br", 0.7819, 0.0297, 1.433, 0.0], ["Br", 0.1837, 0.1586, 1.478, -0.12], ["Br", 0.4337, 0.9086, 1.478, 0.14], ["Br", 0.6837, 0.6586, 1.478, 0.12], ["Br", 0.9337, 0.4086, 1.478, -0.14]], "relaxed_in": "r²SCAN+rVV10"}, "bulk_crystal": {"cell": {"a": 6.482, "b": 3.851, "c": 12.239, "beta": 101.48}, "sites": [["Li", "2a", 0, 0, 0], ["Pt", "2d", 0.5, 0, 0.5], ["Br", "4e", 0.1439, 0.0002, 0.3795], ["Br", "4e", 0.3872, 0.5543, 0.622]], "relaxed_in": "r²SCAN+rVV10", "starting_structure": "a calculated one from the Alexandria database"}}, "values": {"exfoliation_energy_meV_per_Å2": 15.1, "exfoliation_energy_meV_per_atom": 63, "layer_band_gap_eV": 0.88, "layer_gap_is_direct": null, "layer_least_direct_gap_eV": 0.9, "layer_least_direct_gap_at": "k = (0, 0.5)", "layer_band_gap_hse06_eV": 1.72, "layer_band_gap_with_spin_orbit_eV": 0.84, "layer_ionisation_energy_eV": 6.34, "layer_electron_affinity_eV": 5.46, "layer_magnetic_order": "antiferromagnetic", "layer_thickness_between_outermost_nuclei_Å": 2.96, "layer_strain_when_freed_percent": {"least": -1.0, "greatest": 0.8}, "layer_spacing_in_the_crystal_Å": 6.0, "shortest_contact_between_layers_Å": 3.72}, "ground_state": {"method": "r²SCAN+rVV10", "program": "dft", "energy_above_hull_meV_per_atom": 49, "magnetic_order": "antiferromagnetic"}, "notes_on_the_results": {"notes": ["The layer's gap comes out indirect, with its valence top at k = (0.5, 0) and its conduction bottom at k = (0, 0.5), but by under 0.1 eV, too little for the method to settle.", "In HSE06, by the DFT code, at the same positions and without spin–orbit coupling, the layer's gap is 1.72 eV. The crystal's gap in HSE06 is 1.65 eV.", "In the DFT code's r²SCAN+rVV10, the layer's gap is 0.84 eV with spin–orbit coupling and 0.88 eV without. The run with the coupling was started with the spins along the layer's normal.", "The cell given is the layer's magnetic one, with 4 times the area of its chemical cell."]}, "run_times": {"this_property": ["r²SCAN+rVV10 single point, 13 runs (spin-polarised): from 9 s (24 atoms, 12 k-points, cell with vacuum) to 2.2 min (48 atoms, 36 k-points) on 16 vCPUs, summing to 12 min.", "r²SCAN+rVV10 relaxation in a fixed cell, 10 runs (24 atoms, 9 k-points, spin-polarised, cell with vacuum): from 12 s (4 steps) to 65 s (7 steps) on 16 vCPUs, summing to 6.0 min.", "r²SCAN+rVV10 single point with band energies, 7 runs (24 atoms, spin-polarised, cell with vacuum): from 16 s (8 k-points, bands at 12 k-points) to 5.8 min (12 k-points, bands at 63 k-points) on 16 vCPUs, summing to 15 min.", "HSE06 single point with band energies, 2 runs (4 k-points, spin-polarised): 2.6 min (24 atoms, bands at 8 k-points, cell with vacuum) and 2.8 min (48 atoms, bands at 5 k-points) on 32 vCPUs (Intel Xeon).", "r²SCAN+rVV10+SOC single point with band energies (24 atoms, 8 k-points, bands at 12 k-points, cell with vacuum): 41 s on 16 vCPUs (AMD EPYC).", "Together these used 12 vCPU-hours."]}}